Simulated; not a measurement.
{"formula": "Cu2HfSe3", "space_group": "C2/m", "property": "point defect", "of": {"defect": "Mg on Cu's site", "site": ["Cu", "4i", 0.045, 0, 0.1596]}, "method": {"name": "HSE06 supercell at one k-point, with the atoms held where r²SCAN left them after a search in PBEsol, and corrected for its size", "program": "VASP 6.6.1, with our DFT code for the band gap and the permittivities, and pydefect 0.10.1 for the correction"}, "notes": ["Charges from +1 to −1 were calculated, in a supercell of 48 atoms whose images lie 10.3 Å apart. There, at one mean-value k-point, away from Γ, VASP relaxed eleven defect structures with PBEsol, and then, with r²SCAN, the best at each charge that the defect held. A relaxation stops, often at its first step in the second functional, once it is predicted to gain under 4 meV more in the first or 8 meV in the second, and that gain is counted. One that runs out of steps may have up to 50 meV left. The size correction (after Kumagai and Oba) uses a static permittivity of 10 to 22 by axis. Of two sites it is on the one that is lowest at a charge of +1, by 0.19 eV in PBEsol. Its other charges were started only there, and on another site its levels may differ.", "Only the nearest neighbours are listed, so longer bonds may be left out.", "A shallow level's depth isn't the hybrid's own, since the model takes its mass and permittivity from the study in r²SCAN.", "The remaining notes are on the crystal's structure and ground state.", "r²SCAN puts Cu's and Ag's filled d levels too high, so such a compound's gap is typically 0.6 to 1.1 eV too narrow, and can close."], "caution": "Some of these results are doubtful; see the notes after them.", "structure": {"cell": {"a": 19.151, "b": 3.855, "c": 6.842, "beta": 96.83}, "sites": [["Cu", "4i", 0.045, 0, 0.1596], ["Cu", "4i", 0.2906, 0, 0.5587], ["Hf", "4i", 0.3524, 0, 0.9525], ["Se", "4i", 0.0848, 0, 0.8328], ["Se", "4i", 0.2459, 0, 0.2153], ["Se", "4i", 0.4161, 0, 0.6451]], "relaxed_in": "r²SCAN", "starting_structure": "a calculated one, made by putting other elements into a structure from the Materials Project or the Crystallography Open Database and relaxing it with the learned potential PET-OMat"}, "values": {"host_band_gap_eV": 1.27, "stable_charges": [1, 0], "transition_levels": [{"charges": "+1/0", "above_valence_band_eV": 1.21, "below_conduction_band_eV": 0.06, "kind": "shallow donor"}]}, "ground_state": {"method": "r²SCAN", "program": "our DFT code", "energy_above_hull_meV_per_atom": 0, "magnetic_order": "none"}, "notes_on_the_results": {"notes": ["VASP then ran HSE06 on two of the defect's structures and on the perfect cell, with the atoms held. Those are the states that were stable in r²SCAN or might become so, and the hybrid hasn't tested any other charge. The valence-band top is the perfect cell's highest level, moved by r²SCAN's step from its k-point to the true top, and the gap of 1.3 eV is HSE06's by our DFT code. These values leave out spin–orbit coupling, which narrows the ground state's gap by 0.04 eV.", "As the Fermi level rises through the gap, the defect's charge goes from +1 to 0. (+1/0) is shallow: no deeper state of its electron was found, and a hydrogen-like model with a calculated band mass of 0.8 free-electron masses binds it by roughly 0.057 eV. No negative state was found to be stable in the gap.", "Counting from the valence-band top, the study from r²SCAN's energies, in the same gap, has (+1/0) shallow, about 0.057 eV from the conduction-band bottom by a hydrogen-like model.", "At a charge of +1, it has 4 Se at 2.46 to 2.70 Å and 1 Cu at 2.89 Å, where Cu had 4 Se at 2.41 to 2.49 Å, 1 Cu at 2.62 Å and 2 Hf at 2.92 Å (of which 2 Hf are now 3.35 Å away), and lies 0.6 Å off the site.", "In HSE06 some of the charge is in a band at a charge of 0, so that state is left out.", "At a charge of −1 the extra electrons spread widely from each of the search's usual starting structures that settled in PBEsol, whose conduction band lies too low. A DX centre isn't ruled out.", "These further numbers aren't settled. A state at a charge of 0 isn't counted, since some of the charge is in a band. If it is counted, then by HSE06's own states, at +1 and 0, (+1/0) lies 0.32 eV inside the conduction band. The energy of so spread an electron depends on the cell. At its one k-point, the perfect crystal's lowest empty level lies 0.69 eV above the conduction-band bottom, and the electron gains up to 0.13 eV by exchange with itself."], "on_the_method": {"known_error": "Twenty donors' levels were 0.13 eV from measured ones on average, but the eight deeper than 0.1 eV were 0.3 off and the worst 1.2."}}, "run_times": {"this_property": ["Our DFT code, r²SCAN single point (12 atoms, 36 k-points): 31 s on 4 vCPUs (Intel Xeon).", "Our DFT code, HSE06 single point with band energies (12 atoms, 64 k-points, bands at 3 k-points): 5.1 min on 16 vCPUs (Intel Xeon).", "Our DFT code, r²SCAN single point with band energies (12 atoms, 100 k-points, bands at 4 k-points): 23 s on 4 vCPUs (Intel Xeon).", "Our DFT code, r²SCAN DFPT Γ-point phonons, permittivity and Born charges with their ground state (12 atoms, 135 k-points, 600-point k-mesh for the density and further k-points of its own for the field's response): 11 min on 16 vCPUs (Intel Xeon).", "pydefect, finite-size charge corrections, 11 runs: 1 to 3 s each on 4 vCPUs, summing to 23 s.", "Its runs, timed or not, include those on the perfect crystal, and the semilocal search for the defect's structures."]}}